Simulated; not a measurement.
{"formula": "Cu3NbTe3S", "space_group": "R3m", "property": "Seebeck coefficient against doping and temperature", "of": {"carriers": "electrons"}, "method": {"name": "Boltzmann equation at a constant relaxation time, on HSE06's bands with spin–orbit coupling, as our own script fitted them to its levels and r²SCAN's", "program": "The DFT code and BoltzTraP2 26.3.1", "known_error": "In our tests on 16 doped crystals with gaps under 1 eV in r²SCAN, it missed 66 measured coefficients by 20 μV/K in the median, and nine in ten by under 70."}, "notes": ["BoltzTraP2 interpolated the bands from 195 k-points that symmetry leaves distinct, and misses further points near the edges by about 2 meV.", "Each mass is that of one parabolic band with as many electrons and the same conductivity or Seebeck coefficient.", "The values without an axis are for grains of all orientations side by side.", "While one sign of carrier conducts, the coefficient depends on how the relaxation time changes with energy, and not on its length. The second set of values has scattering in proportion to the density of states, which in doped crystals missed measurements by more, nearly always falling short, and sometimes had the wrong sign.", "The highest power factor is sought among the dopings of 10¹⁷ to 10²¹ per cm³ that give the coefficient the carriers' own sign, and leave the Fermi level within 0.5 eV of the gap.", "Doping only moves the Fermi level in the static crystal's bands, which is crude at 10²¹ per cm³. Phonon drag and polarons are left out, and whether the crystal can be so doped or so heated isn't calculated.", "The remaining notes are on the crystal's structure and ground state.", "r²SCAN+rVV10 puts Cu's and Ag's filled d levels too high, so such a compound's gap is typically 0.6 to 1.1 eV too narrow, and can close."], "caution": "Some of these results are doubtful; see the notes after them.", "structure": {"cell": {"a": 8.12, "c": 10.241}, "sites": [["Cu", "9b", 0.1605, 0.8395, 0], ["Nb", "3a", 0, 0, 0.1706], ["Te", "9b", 0.1777, 0.8223, 0.2547], ["S", "3a", 0, 0, 0.9445]], "relaxed_in": "r²SCAN+rVV10", "starting_structure": "a calculated one, made by putting other elements into a structure from the Materials Project or the Crystallography Open Database and relaxing it with the learned potential PET-OMat"}, "values": {"net_doping_per_cm3": [1e+18, 1e+19, 1e+20, 1e+21], "seebeck_coefficient_microvolt_per_K": {"300 K": [-609, -411, -220, -67], "600 K": [-691, -493, -296, -114], "900 K": [-733, -538, -340, -150]}, "seebeck_coefficient_with_scattering_by_density_of_states_microvolt_per_K": {"300 K": [-554, -358, -173, -27], "600 K": [-638, -440, -244, -65], "900 K": [-652, -485, -288, -99]}, "seebeck_coefficient_by_axis_microvolt_per_K": {"a": {"300 K": [-610, -412, -220, -67], "600 K": [-691, -493, -296, -114], "900 K": [-734, -538, -341, -151]}, "c": {"300 K": [-606, -409, -218, -68], "600 K": [-691, -493, -296, -114], "900 K": [-733, -536, -339, -148]}}, "conductivity_over_relaxation_time_1e18_per_ohm_m_s": {"300 K": [0.025, 0.25, 2.5, 22], "600 K": [0.022, 0.22, 2.2, 19], "900 K": [0.018, 0.18, 1.8, 15]}, "conductivity_over_relaxation_time_by_axis_1e18_per_ohm_m_s": {"a": {"300 K": [0.026, 0.26, 2.6, 23], "600 K": [0.023, 0.23, 2.3, 19], "900 K": [0.019, 0.19, 1.9, 16]}, "c": {"300 K": [0.023, 0.23, 2.3, 20], "600 K": [0.02, 0.2, 2.0, 17], "900 K": [0.016, 0.16, 1.6, 14]}}, "undoped_seebeck_coefficient_microvolt_per_K": {"900 K": 382}, "undoped_seebeck_coefficient_with_scattering_by_density_of_states_microvolt_per_K": {"900 K": 751}, "undoped_seebeck_coefficient_by_axis_microvolt_per_K": {"a": {"900 K": 408}, "c": {"900 K": 306}}, "undoped_conductivity_over_relaxation_time_1e18_per_ohm_m_s": {"900 K": 0.0015}, "undoped_conductivity_over_relaxation_time_by_axis_1e18_per_ohm_m_s": {"a": {"900 K": 0.0017}, "c": {"900 K": 0.0012}}, "undoped_carriers_of_each_sign_per_cm3": {"900 K": 2.1e+16}, "fermi_level_above_the_conduction_band_bottom_eV": {"300 K": [-0.12, -0.06, 0.01, 0.14], "600 K": [-0.29, -0.17, -0.05, 0.11], "900 K": [-0.5, -0.32, -0.14, 0.08]}, "conductivity_mass_in_electron_masses": {"300 K": [1.1, 1.1, 1.1, 1.3], "600 K": [1.3, 1.3, 1.3, 1.5], "900 K": [1.6, 1.6, 1.6, 1.9]}, "seebeck_mass_in_electron_masses": {"300 K": [2.4, 2.4, 2.4, 2.3], "600 K": [2.3, 2.3, 2.3, 2.1], "900 K": [2.2, 2.2, 2.2, 2.0]}, "highest_power_factor_over_relaxation_time_1e10_W_per_m_K2_s": {"300 K": 14, "600 K": 28, "900 K": 35}, "doping_at_that_power_factor_per_cm3": {"300 K": 3e+20, "600 K": 5e+20, "900 K": 7e+20}, "seebeck_coefficient_at_that_power_factor_microvolt_per_K": {"300 K": -147, "600 K": -168, "900 K": -180}, "gap_of_these_bands_eV": 1.39}, "ground_state": {"method": "r²SCAN+rVV10", "program": "dft", "energy_above_hull_meV_per_atom": 22, "magnetic_order": "none"}, "notes_on_the_results": {"notes": ["The bands are r²SCAN's, corrected by a fit to HSE06's own levels at 36 k-points. Near the edges the fit misses a point that is left out of it by about 7 meV, on average.", "The bands have a gap of 1.39 eV, against a gap of 0.98 eV in r²SCAN with spin–orbit coupling.", "Within 0.3 eV of their bottom, the conduction bands have minima at the zone-boundary point k = (0.5, 0, 0.5) (3 valleys) and at a point near k = (0, 0.58, 0.83) (6 valleys, 0.28 eV higher). Here k is in the reciprocal axes of the conventional cell. Valleys with a barrier of under 15 meV between them count as one.", "At 900 K and light doping, the undoped crystal's own electrons and holes shrink the second set's values, which then hang on the gap.", "The undoped values hang on the gap, and the coefficient above all on the assumption that electrons and holes have the same relaxation time. At 900 K they hold only for a perfect crystal, since a real one's defects can outnumber so few carriers. At 300 and 600 K the gap is too wide for the sums to give them."]}, "run_times": {"this_property": ["r²SCAN single point, 2 runs (8 atoms): 12 s (54 k-points) and 13 s (256 k-points) on 4 vCPUs (AMD EPYC).", "r²SCAN single point with band energies, 2 runs (8 atoms, 54 k-points): 17 s (bands at 20 k-points) and 22 s (bands at 50 k-points) on 4 vCPUs (AMD EPYC).", "r²SCAN+SOC single point with band energies, 5 runs (8 atoms, 54 k-points): from 15 s (bands at 35 k-points) to 22 s (bands at 65 k-points) on 16 vCPUs (AMD EPYC), summing to 97 s.", "r²SCAN+SOC single point with band energies, 2 runs (8 atoms, 54 k-points): 14 s (bands at 6 k-points) and 25 s (bands at 9 k-points) on 4 vCPUs (AMD EPYC).", "Gaussian-process model of a hybrid's correction to the bands, 3 runs: 1 to 2 s each on 4 vCPUs (AMD EPYC), summing to 5 s.", "HSE06+SOC single point with band energies, 2 runs (8 atoms, 3×3×3 k-mesh, light settings): 2.4 min (bands at 12 k-points) and 5.8 min (bands at 18 k-points) on 16 vCPUs.", "BoltzTraP2, band interpolation and Boltzmann transport (8 atoms, 16 bands, 195 irreducible k-points): 7 s on 4 vCPUs (AMD EPYC).", "BoltzTraP2, band interpolation and search for valleys (8 atoms, 16 bands, 195 irreducible k-points): 3 s on 4 vCPUs (AMD EPYC).", "Together these used 2.8 vCPU-hours."]}}